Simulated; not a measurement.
{"formula": "CsCa(N3)3·H2O", "space_group": "P-1", "property": "lattice thermal conductivity", "of": {"temperature_K": 600}, "method": {"name": "the phonons' Boltzmann equation with three-phonon, four-phonon and isotope scattering, and wave-like tunnelling between branches, on forces from r²SCAN", "program": "The DFT code, phono3py 4.13 and FourPhonon 1.3, with our own scripts for the force constants", "known_error": "In our tests near 300 K, some in PBEsol, crystals that were too anharmonic for this method or had imaginary modes came out at 0.3 to 4 times the measured value."}, "notes": ["Wavevectors q are in the reciprocal axes of the conventional cell.", "The remaining notes are on the crystal's structure and ground state.", "r²SCAN makes azides too stable beside N₂. So an azide can seem stable though the real one would release energy by giving off N₂.", "The gap in r²SCAN is typically 20 to 30% too narrow, by our tests."], "caution": "Some of these results are doubtful; see the notes after them.", "structure": {"cell": {"a": 6.835, "b": 7.569, "c": 8.793, "alpha": 71.24, "beta": 82.72, "gamma": 80.39}, "sites": [["Cs", "2i", 0.2424, 0.1806, 0.0956], ["Ca", "2i", 0.3097, 0.1871, 0.6], ["O", "2i", 0.1075, 0.4019, 0.7208], ["N", "2i", 0.0408, 0.8172, 0.4472], ["N", "2i", 0.1852, 0.8664, 0.4661], ["N", "2i", 0.2297, 0.6192, 0.893], ["N", "2i", 0.2559, 0.7743, 0.8705], ["N", "2i", 0.2799, 0.9313, 0.8504], ["N", "2i", 0.3077, 0.436, 0.3387], ["N", "2i", 0.3326, 0.9187, 0.4826], ["N", "2i", 0.3905, 0.5704, 0.2908], ["N", "2i", 0.4709, 0.7044, 0.2421], ["H", "2i", 0.026, 0.5419, 0.3113], ["H", "2i", 0.1565, 0.4909, 0.7612]], "relaxed_in": "r²SCAN", "starting_structure": "a measured one from the Crystallography Open Database"}, "values": {"conductivity_W_per_m_K": null}, "ground_state": {"method": "r²SCAN", "program": "dft", "energy_above_hull_meV_per_atom": 206, "magnetic_order": "none"}, "notes_on_the_results": {"notes": ["The conductivity isn't settled, since at 600 K the calculated widths of its phonons are on average 87.0% of their frequencies, counting none as over 100%, and we trust this perturbation theory only up to 8%. Without four-phonon scattering, whose calculated rates are unsure once they are so high, the mean width would be 10.7%. The fitted force constants give no imaginary phonon.", "The solution itself came to 2.03 W/(m K), as a mean over directions. That and the figures below may be far off, and count as no values. In our tests, crystals that were too anharmonic mostly came out at 0.4 to 0.9 times their measured conductivities, but CuI at 4 times. The force constants were fitted to the forces in 142 randomly displaced supercells, with Born charges found by perturbation theory with r²SCAN.", "By direction, the solution came to 2.33 W/(m K) along a, 3.74 along b and 0.64 along c, and its principal values are 0.38, 1.19 and 4.52. The lowest lies 20° from c.", "The heat capacity is 2.16 MJ/(m³ K). In displacements as large as classical thermal motion's, the cubic forces are 27% of the harmonic ones. The strongest bonds set that figure, which says little of a loosely held atom. Over all the modes, most of which carry little heat, the phonons' widths are on average 87.0% of their frequencies, and would be 10.7% without four-phonon scattering. Four-phonon collisions make 89% of the scattering of those that carry the heat.", "Half of the heat is carried by phonons below 73 cm⁻¹, and nine tenths below 281, in a spectrum that reaches 3546 and whose widest gap runs from 2244 to 3486. Half is carried by free paths of over 0.06 nm, in modes that hold 1.9% of the heat capacity. Half is carried by phonons that are faster than 1.4 km/s, and half by those that live longer than 0.05 ps. These medians follow whichever modes still carry the heat, so more scattering can raise them. Those figures are of the mean over directions. In the worst one, half of the heat is carried by modes that hold 0.19% of the heat capacity, and the carriers' velocities have a median component that way of 1.3 km/s, and their lifetimes a median of 0.14 ps. In the best, those are 1.9%, 1.1 km/s and 0.04 ps.", "By frequency, in steps of 50 cm⁻¹ from zero, the shares of the heat are 42, 13, 4, 7, 14, 15 and 3%, with 2% above 350. By branch, counted from the lowest at each wavevector, the first 6 carry 12, 14, 12, 2, 2 and 2%, and the other 78 together 57%.", "These are the 8 modes with the largest shares of the heat on this mesh of 175 wavevectors, each with its number of equivalent wavevectors, its frequency, speed and lifetime, and their joint share: branch 3 at q = (0, 0, 1/5), ×2, 24 cm⁻¹, 2.8 km/s, 0.20 ps, 3.4%; branch 2 at q = (0, 0, 1/5), ×2, 13 cm⁻¹, 2.0 km/s, 0.33 ps, 2.8%; branch 45 at q = (1/7, 0, 0), ×2, 281 cm⁻¹, 6.1 km/s, 0.06 ps, 2.7%; branch 3 at q = (0, 1/5, 1/5), ×2, 34 cm⁻¹, 2.2 km/s, 0.22 ps, 2.6%; branch 1 at q = (0, 0, 1/5), ×2, 10 cm⁻¹, 1.6 km/s, 0.45 ps, 2.4%; branch 3 at q = (0, 1/5, 0), ×2, 31 cm⁻¹, 2.4 km/s, 0.16 ps, 2.3%; branch 2 at q = (0, 1/5, −1/5), ×2, 25 cm⁻¹, 2.0 km/s, 0.21 ps, 1.4%; branch 2 at q = (0, 0, 2/5), ×2, 27 cm⁻¹, 1.7 km/s, 0.31 ps, 1.4%. The modes nearest Γ also stand for the longer waves that the mesh misses, so their shares, and those of the lowest frequencies, depend on the mesh. The four-phonon rates are sampled at random, so the lifetime and share of a mode that is scattered mostly that way can be far off.", "It would be 9% higher without four-phonon scattering, the same with one isotope of each element, and the same by relaxation times. Tunnelling between modes gives 100% of it, or 2.0 W/(m K), which is left out of the shares of the heat above. In grains of 100 nm, whose walls scatter every phonon, it is 2.03 W/(m K), or 100% as much. That includes 2.0 W/(m K) of tunnelling, which was calculated again with the walls' scattering added to the modes' widths. Of the heat in those grains, tunnelling aside, half is carried below 73 cm⁻¹ and nine tenths below 281, and the lowest three branches carry 38%. With tunnelling, the conductivity within such a grain is 2.33 W/(m K) along a, 3.74 along b and 0.64 along c. Tunnelling isn't calculated again for the mean values without four-phonon scattering and with one isotope of each element, but is held at 2.0 W/(m K).", "By the fitted force constants, the lowest optical mode at Γ is 39 cm⁻¹, with 90% of its kinetic energy on Cs; and the lowest mode of the waves that double the cell, at q = (1/2, 0, 0), is 26 cm⁻¹, with 65% of its kinetic energy on Cs and 27% on N. Under 40 cm⁻¹ the fit can be off by tens of cm⁻¹, and can hide a weak instability. A mode can be low because its atoms are heavy, so these shares needn't show which atom is held most loosely.", "At 600 K its phonons are strongly damped. Heat then also shifts their frequencies, which is left out, and can change the value by a third or more. The widths and the four-phonon share may be too high, and the conductivity too low, since the crystal has stiff bonds, with phonons up to 3546 cm⁻¹, and where such bonds swing, as in a molecular ion, this method can overstate four-phonon scattering. Hydrogen's zero-point motion is large, and its effect on the force constants is left out. In our test, r²SCAN gave LiH 1.5 times its measured conductivity, and NaH 3 times a pressed pellet's.", "In its harmonic spectrum, by frozen waves, a mode at Γ or on the zone's boundary is too soft, beside the calculation's noise, to be sure of its frequency or that it's real."]}, "run_times": {"this_property": ["Drawing of randomly displaced supercells: 5 s on 4 vCPUs (AMD EPYC).", "r²SCAN single point, 140 runs: from 6 s (84 atoms, 4 k-points) to 24 s (140 atoms, 4 k-points) on 16 vCPUs, summing to 26 min.", "r²SCAN single point, 6 runs (84 atoms, 2 k-points): 14 to 16 s each on 4 vCPUs (AMD EPYC), summing to 92 s.", "r²SCAN DFPT permittivity and Born charges with their ground state (28 atoms, 24 k-points, further k-points of its own for the field's response): 17 s on 16 vCPUs (Intel Xeon).", "phono3py and FourPhonon, phonon Boltzmann transport with three-phonon scattering and randomly sampled four-phonon processes, after a fit of force constants to given forces (28 atoms, 175 three-phonon q-points): 21 min on 32 vCPUs (AMD EPYC).", "Together these used 18 vCPU-hours."]}}